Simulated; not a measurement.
{"formula": "CsCeP2S6", "space_group": "P2_1/c", "property": "orbital make-up of the electronic states", "method": {"name": "r²SCAN+rVV10, with Löwdin's projections of the states", "program": "our DFT code", "known_error": "In our tests on 61 crystals, our DFT code and VASP agreed within 0.05 eV on a centre and 1 point on a share nine times in ten, but another choice of orbitals often changes a share by 10 to 60% of itself, and typically moves a centre by 0.1 eV, or by 0.3 for an early metal's d and 0.7 for a metal's p."}, "notes": ["Our DFT code projects the states on free atoms' orbitals, made orthogonal by Löwdin's method, and our own script averages over energy, so counts and shares are approximate.", "A shell's centre is the mean energy of the middle 80% of its filled states, over all its element's atoms, and its marks are the means around their 10% and 90% points. Its count includes its share of the bonds, so a formally empty shell has one too.", "Energies are from the valence-band top, and states are counted down to −12 eV, or −17 for Cs 5p, Ce 5d, P 3p and S 3p. A shell may have gaps between its marks, so its centre is a mean and needn't be a level. Weight in a distant band can pull a mark far out, and the centre too.", "The shares of the highest filled and the lowest empty state are means over any states that are degenerate with them. Those within 0.3 eV can differ, since a flatter band nearby can outweigh that state.", "The rest of the states lies in shells that aren't named, such as most elements' outer s, or in no orbital, as between the atoms. Most metals' empty p shells aren't projected on, so their neighbours' counts and shares take in part of that weight.", "The empty d shell of Cs isn't projected on, so the other atoms' shares take in part of that weight.", "The d shell of Ce is wide enough to take in part of the neighbours' states, so its weight in the filled states can be too high.", "These states are calculated without spin–orbit coupling, which would split Ce 4f and Cs 5p.", "The remaining notes are on the crystal's structure and ground state.", "One compound that might be among its lowest competing phases, Cs₃Ce₅P₆S₂₄ (structure by analogy, space group Cc, with 76 atoms in its primitive cell), went uncalculated, so the energy above the hull may be too low.", "r²SCAN leaves the 4f electron of trivalent Ce at the Fermi level, which can make an insulator a metal. A partly filled 4f shell has several states in r²SCAN, and a calculation can end in one that is up to 0.1 eV per atom above the lowest.", "r²SCAN+rVV10 can choose the wrong magnetic order, or give one to a crystal that really has none."], "caution": "The crystal's structure or ground state is in some doubt; see the notes after the results.", "structure": {"cell": {"a": 12.64, "b": 7.486, "c": 11.47, "beta": 107.29}, "sites": [["Cs", "4e", 0.1097, 0.065, 0.363], ["Ce", "4e", 0.362, 0.602, 0.6037], ["P", "4e", 0.2307, 0.6268, 0.2863], ["P", "4e", 0.3382, 0.0966, 0.7618], ["S", "4e", 0.1402, 0.5318, 0.389], ["S", "4e", 0.1534, 0.7231, 0.1182], ["S", "4e", 0.2414, 0.2212, 0.1505], ["S", "4e", 0.3416, 0.6891, 0.8773], ["S", "4e", 0.414, 0.1858, 0.9335], ["S", "4e", 0.4495, 0.5253, 0.1899]], "relaxed_in": "r²SCAN+rVV10", "starting_structure": "a measured one from the Crystallography Open Database"}, "values": {"filled_shells": {"Cs 5p": {"electrons_per_atom": 6.0, "centre_eV": -8.18, "lower_mark_eV": -8.4, "upper_mark_eV": -7.7}, "Ce 5d": {"electrons_per_atom": 1.7, "centre_eV": null, "lower_mark_eV": null, "upper_mark_eV": -1.7}, "Ce 4f": {"electrons_per_atom": 1.2, "centre_eV": -0.18, "lower_mark_eV": -2.0, "upper_mark_eV": 0.0}, "P 3p": {"electrons_per_atom": 2.9, "centre_eV": null, "lower_mark_eV": null, "upper_mark_eV": -3.7}, "S 3p": {"electrons_per_atom": 4.6, "centre_eV": -3.04, "lower_mark_eV": -6.5, "upper_mark_eV": -1.4}}, "shares_within_0.3_eV_of_the_valence_band_top_percent": {"Ce 4f": 97, "S 3p": 2}, "shares_within_0.3_eV_of_the_conduction_band_bottom_percent": {"Ce 4f": 96, "S 3p": 2, "Ce 5d": 1, "the rest": 1}, "shares_of_the_highest_filled_state_percent": {"Ce 4f": 97, "S 3p": 2}, "shares_of_the_lowest_empty_state_percent": {"Ce 4f": 96, "S 3p": 1, "Ce 5d": 1, "P 3p": 1, "the rest": 1}, "other_spins_edge_below_the_valence_band_top_eV": 0.01, "other_spins_edge_above_the_conduction_band_bottom_eV": 0.04, "top_and_bottom_have_opposite_spins": false}, "ground_state": {"method": "r²SCAN+rVV10", "program": "our DFT code", "energy_above_hull_meV_per_atom": 0, "magnetic_order": "ferrimagnetic", "kind_of_order_is_decided_in_this_method": false}, "notes_on_the_results": {"notes": ["Part of Ce 5d lies far down, among the s bands, which pull its lower mark down to −12.3 eV, and can pull its centre too, which comes out at −4.07 eV, so neither is given as a value.", "Part of P 3p lies far down, among the s bands, which pull its lower mark down to −13.7 eV, and can pull its centre too, which comes out at −7.92 eV, so neither is given as a value.", "The highest energy at which Cs 5p holds most of the states is −7.97 eV, with no empty range between that and the next filled states.", "The remaining notes are on the crystal's structure and ground state.", "The magnetic order is undecided, since the lowest states are too close to rank with confidence.", "Beside the open 4f shell of trivalent Ce, the gap in r²SCAN+rVV10 usually opens at the 4f levels, and one of this size was typically a third of HSE06's in our tests."]}, "run_times": {"this_property": ["Our DFT code, r²SCAN+rVV10 single point with density of states, with its SCF unconverged, 2 runs (40 atoms, 200-point k-mesh for the density of states, spin-polarised): 21 min (36 k-points) and 66 min (96 k-points) on 16 vCPUs (AMD EPYC).", "Our DFT code, r²SCAN+rVV10 single point with density of states, 2 runs (40 atoms, 200-point k-mesh for the density of states, spin-polarised): 33 min (36 k-points) and 70 min (96 k-points) on 32 vCPUs.", "Together these used 78 vCPU-hours."]}}